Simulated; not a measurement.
{"formula": "PrNdS2F2", "space_group": "P4mm", "property": "band gap", "method": {"name": "HSE06, without phonons or spin–orbit coupling", "program": "our DFT code", "known_error": "In our tests on six semiconductors with 4f electrons in the core, HSE06's gap was narrower than the measured one, mostly an edge of absorption, by 0.35 eV on average and by up to 0.6."}, "notes": ["Real 4f levels can lie within the gap, and absorb light below it.", "The remaining notes are on the crystal's structure and ground state.", "Pr and Nd are calculated as trivalent, with their 4f electrons held in the core, so those moments and levels are left out. Their PAW files are pslibrary's, regenerated with an added f projector that was set by agreement with VASP.", "Pr's filled 4f level can really lie above the anions' bands, and narrow the gap greatly. Pr₂O₃'s measured optical gap is 3.9 eV (quoted by Boust et al., arXiv:2110.00400), while in our test HSE06 gave 5.3 with Pr's 4f shell frozen."], "values": {"band_gap_eV": 2.16, "gap_type": "direct", "valence_top_at": "Γ", "conduction_bottom_at": "Γ", "least_direct_gap_eV": 2.16}, "structure": {"cell": {"a": 3.967, "c": 6.952}, "sites": [["Pr", "1a", 0, 0, 0], ["Nd", "1b", 0.5, 0.5, 0.4566], ["S", "1a", 0, 0, 0.5778], ["S", "1b", 0.5, 0.5, 0.8759], ["F", "2c", 0.5, 0, 0.2299]], "relaxed_in": "r²SCAN", "starting_structure": "a calculated one from the Open Quantum Materials Database"}, "ground_state": {"method": "r²SCAN", "program": "our DFT code", "energy_above_hull_meV_per_atom": 1, "band_gap_eV": 1.67, "magnetic_order_without_4f_moments": "none"}, "run_times": {"this_property": ["Our DFT code, HSE06 single point with band energies (6 atoms, 108 k-points, bands at 2 k-points): 21 s on 16 vCPUs (AMD EPYC)."]}}